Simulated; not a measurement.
{"property": "core-level binding energies and their shifts (XPS)", "surface": "bare RuAl(110)", "species": "WCl5 (tungsten pentachloride), adsorbed whole. Its W is bonded to 1 Al of the surface; 4 of its Cl are each bonded to 1 Ru of the surface.", "structure_from": "r²SCAN+rVV10 in our DFT code relaxed it, after a search with a learned potential. It's the lowest structure found in which the adsorbate stays whole, but the search also met a lower product of a reaction. In that functional it lies at -4.52 eV from the clean slab and the free adsorbate.", "series": ["Core levels after adsorption of compounds of W on bare RuAl(110), changing the ligands", "Core levels after adsorption of the compounds MCl5 on bare RuAl(110), changing the central atom M", "Core levels after adsorption of WCl5 on bare silicides and aluminides, changing the compound"], "slab": "The slab was cut from the bulk crystal, with 4 atomic layers. The lowest 2 are held at the bulk's places. Here its cell has 32 Ru, 32 Al, W and 5 Cl in all, on 1.00 nm², which makes 1.00 of the added species per nm².", "definition": "A binding energy is the energy that takes one electron out of that atom's core shell, with the other electrons relaxed and the nuclei held, as in the main line of an X-ray photoelectron spectrum (XPS). It counts from the Fermi level. For a shift from a gas, the clean face's work function is added. A shift is this line less the other, so that a positive one is a higher binding energy. Its initial-state part is the change in the depth of the shell's Kohn–Sham level without a hole, and its final-state part is the rest, which is negative where the hole is better screened. Satellites, multiplets and vibrations are left out.", "method": "Plane-wave PAW DFT in VASP 6.6.1, in r²SCAN, RPBE and PBEsol, all on that one structure, with a cutoff of 450 eV, real-space projectors, Gaussian smearing of 0.15 eV, a Γ-centred 3×3 mesh, and the Coulomb kernel cut off across the vacuum. The PAW files are Ru, Al_GW, W_sv_GW and Cl_GW. Each energy is the difference of two self-consistent total energies, with and without the hole (ΔSCF). The hole is spherical and has no spin, and the rest of the core is frozen. The runs are spin-polarised, with a free moment. The electron goes to the Fermi level. Our own classical correction, for a charge and its mirror image with the calculated dipole, takes out the repulsion of the hole's periodic images. Where a run lost the species' moment, it was started again with a moment held at first and then freed, and the lower state is used, unless that start failed or strongly magnetised the slab. Charges are Bader's, from critic2, and count the hole's own. They're only a rough guide to a shift, since a hole makes its atom's basin swell, and the border between two atoms of one element moves easily. So a species' gain of Bader electrons overstates what the hole draws from the slab, most of all where its atom is bonded to the surface. A bond here is a distance within about 0.4 Å of the sum of two covalent radii.", "scale": "The calculation gives only differences, so each functional is made to match one measured line of each element, which no shift depends on: W 4f7/2 at 31.4 eV from the Fermi level in tungsten (as given by the X-Ray Data Booklet); Cl 2p3/2 at 207.39 eV in HCl gas (as given by Beach, 1985); Ru 3d5/2 at 280 eV from the Fermi level in ruthenium (as given by the X-Ray Data Booklet); Al 2p3/2 at 72.7 eV from the Fermi level in aluminium (as given by Preobrajenski et al., 2021).", "known_errors": "Our lab check was on faces of metals, clean and with atoms or small molecules. r²SCAN missed 19 measured shifts of the substrate's own top atoms by 0.07 eV on average, or 20% of their mean size (RPBE by 0.06 eV and PBEsol by 0.06 eV), and by 0.1 at most, and had the right sign in 15 of the 15 of 0.2 eV or more. It missed 34 binding energies by 0.20 eV on average, or 0.05% (RPBE by 0.26 eV and PBEsol by 0.27 eV), and by 0.7 at most. In a change of those from one species or surface to another it missed by 0.29 eV, or 23% of the changes' mean size. That met our own marks. It had no case like this one, with such a species on this sort of substrate, so these values' errors may be larger. A transition metal's own line in a compound is less sure: r²SCAN missed 6 measured shifts of Ti, Cr, Fe and Co between gases by 0.45 eV on average, or 18% (HSE06 by 0.30 eV). The scale of W, Ru and Al is set in a metallic crystal, and carries over to other materials less well. On such scales r²SCAN's binding energies of gases were off from measurements by -0.1 to +0.1 eV for Sn, -1.2 to -0.3 eV for Ti, -1.1 to -0.3 eV for Cr, +0.3 to +0.4 eV for Fe and +0.2 to +0.9 eV for Co (at most 0.3%), and no other element was tested. A distance between such a line and another element's has that error too, and shifts between like compounds should be surer. On the molecules by which we chose the PAW files, r²SCAN's shifts differed on average from those of all-electron PySCF, whose whole core relaxes, by 0.07 eV for W (1%; 4 molecules; 0.03 eV in the final-state part alone), 0.09 eV for Cl (3%; 7 molecules; 0.03 eV in the final-state part alone), 0.34 eV for Ru (5%; 3 molecules; 0.07 eV in the final-state part alone) and 0.15 eV for Al (6%; 6 molecules; 0.09 eV in the final-state part alone). In tests on Al, Cu or Ru, a line moved by 0.02 eV on average and 0.07 at most with the holes twice as far apart, at the same coverage (6 holes, in PBEsol); by 0.01 eV on average and 0.02 at most with a finer k-mesh (6 holes, in PBEsol); by 0.04 eV on average and 0.14 at most with a cutoff of 600 eV and exact projectors (6 holes, in r²SCAN). At the top of a tall species the holes' distance moved one by 0.11 eV. No thicker slab of a metal was tested. No shift of a surface species from a free molecule was checked against measurements, and such a one also has the error of the face's vacuum level. The lines are for this coverage, and include the field of the species in the other cells. In three PBEsol tests outside metals, a quarter of the coverage moved a line by 0.14 to 0.37 eV, or 14 to 27% of the species' change to the vacuum level. A line also depends on its structure: bonds 0.02 Å shorter moved one molecule's Hf 4f by 0.22 eV.", "substrate": {"about": "Its own lines are of a hole in a supercell of 128 atoms of the bulk crystal, at the slab's calculated lattice. The scales' crystals have lattices of their own, so even a pure metal's line can differ a little from the one that sets its scale.", "binding_energy_eV": {"Ru 3d5/2": {"RPBE": 278.71, "PBEsol": 278.68}, "Al 2p3/2": {"RPBE": 71.71, "PBEsol": 71.67}}, "clean_face's_work_function_eV": {"r²SCAN": 4.75, "RPBE": 4.58, "PBEsol": 4.8}, "work_function_with_the_species_in_r²SCAN_eV": 5.66}, "lines": [{"line": "W 4f7/2", "atom": "W1", "which_is": "W in WCl5, bonded to 5 Cl, and to Al of the surface", "atoms_like_it_with_itself": 1, "bond_lengths_ang": {"Cl": [2.36, 2.42, 2.42, 2.42, 2.42], "surface Al": [2.56]}, "height_over_the_clean_face's_outermost_heavy_atom_ang": 2.3, "doubt": "The atom has a moment, so its measured line is split by the hole's spin, and this is only about the mean of those parts. In r²SCAN the moments change much with the hole, so that value may include a change of magnetic state.", "binding_energy_eV": {"RPBE": 32.21, "PBEsol": 32.21}, "shifts": [{"from": "free WF6's W bonded to 6 F", "eV": {"r²SCAN": -8.82, "RPBE": -8.38, "PBEsol": -8.17}, "initial-state_part_in_r²SCAN_eV": -4.53, "final-state_part_in_r²SCAN_eV": -4.29}], "in_r²SCAN": {"bader_charge_without_and_with_the_hole_e": [1.33, 0.95], "species'_gain_of_bader_electrons_with_the_hole": 1.14, "moment_without_and_with_the_hole_muB": [1.05, 1.21], "correction_for_the_hole's_images_already_included_eV": 0.0}}, {"line": "Cl 2p3/2", "atom": "Cl2", "which_is": "Cl in WCl5, bonded to W, and to Ru of the surface", "atoms_like_it_with_itself": 4, "bond_lengths_ang": {"W": [2.42], "surface Ru": [2.37]}, "height_over_the_clean_face's_outermost_heavy_atom_ang": 2.5, "doubt": "In r²SCAN the moments change much with the hole, so that value may include a change of magnetic state.", "binding_energy_eV": {"RPBE": 198.6, "PBEsol": 198.68}, "shifts": [{"from": "free HCl's Cl bonded to H", "eV": {"r²SCAN": -4.1, "RPBE": -4.21, "PBEsol": -3.91}, "initial-state_part_in_r²SCAN_eV": 0.15, "final-state_part_in_r²SCAN_eV": -4.25}], "in_r²SCAN": {"bader_charge_without_and_with_the_hole_e": [-0.5, -0.02], "species'_gain_of_bader_electrons_with_the_hole": 0.72, "correction_for_the_hole's_images_already_included_eV": -0.01}}, {"line": "Cl 2p3/2", "atom": "Cl3", "which_is": "Cl in WCl5, bonded to W", "atoms_like_it_with_itself": 1, "bond_lengths_ang": {"W": [2.36]}, "height_over_the_clean_face's_outermost_heavy_atom_ang": 4.6, "doubt": "The hole draws much of an electron from the slab, although it lies over 4 Å above the surface. That state may be weak in a spectrum, whose main line would then lie higher. In r²SCAN the moments change much with the hole, so that value may include a change of magnetic state.", "binding_energy_eV": {"RPBE": 197.48, "PBEsol": 197.56}, "shifts": [{"from": "free HCl's Cl bonded to H", "eV": {"r²SCAN": -5.27, "RPBE": -5.33, "PBEsol": -5.03}, "initial-state_part_in_r²SCAN_eV": -1.36, "final-state_part_in_r²SCAN_eV": -3.91}], "in_r²SCAN": {"bader_charge_without_and_with_the_hole_e": [-0.5, 0.03], "species'_gain_of_bader_electrons_with_the_hole": 0.94, "correction_for_the_hole's_images_already_included_eV": -0.11}}, {"line": "Ru 3d5/2", "atom": "Ru4", "which_is": "surface Ru bonded to 6 Al and 4 Ru, and to Cl of the species", "atoms_like_it_with_itself": 4, "bond_lengths_ang": {"Al": [2.55, 2.57, 2.59, 2.64, 2.67, 2.71], "Ru": [3.0, 3.06, 3.06, 3.13], "species Cl": [2.37]}, "height_over_the_clean_face's_outermost_heavy_atom_ang": 0.2, "doubt": "In r²SCAN the moments change much with the hole, so that value may include a change of magnetic state.", "binding_energy_eV": {"RPBE": 279.01, "PBEsol": 279.0}, "shifts": [{"from": "the substrate's own line", "eV": {"r²SCAN": 0.4, "RPBE": 0.31, "PBEsol": 0.32}, "initial-state_part_in_r²SCAN_eV": 0.52, "final-state_part_in_r²SCAN_eV": -0.12}], "in_r²SCAN": {"bader_charge_without_and_with_the_hole_e": [-1.4, -1.29], "moment_without_and_with_the_hole_muB": [-0.22, -0.02], "correction_for_the_hole's_images_already_included_eV": 0.0}}, {"line": "Al 2p3/2", "atom": "Al5", "which_is": "surface Al bonded to 6 Ru and 2 Al, and to W of the species", "atoms_like_it_with_itself": 1, "bond_lengths_ang": {"Ru": [2.39, 2.39, 2.57, 2.57, 2.58, 2.58], "Al": [2.74, 2.74], "species W": [2.56]}, "height_over_the_clean_face's_outermost_heavy_atom_ang": -0.3, "doubt": "In r²SCAN the moments change much with the hole, so that value may include a change of magnetic state.", "binding_energy_eV": {"RPBE": 71.44, "PBEsol": 71.43}, "shifts": [{"from": "the substrate's own line", "eV": {"r²SCAN": -0.23, "RPBE": -0.27, "PBEsol": -0.24}, "initial-state_part_in_r²SCAN_eV": -0.12, "final-state_part_in_r²SCAN_eV": -0.11}], "in_r²SCAN": {"bader_charge_without_and_with_the_hole_e": [1.77, 0.22], "correction_for_the_hole's_images_already_included_eV": 0.0}}], "agreement_of_the_functionals": {"shifts_whose_sign_they_agree_on": 5, "shifts_whose_sign_they_disagree_on": 0, "their_mean_span": "0.27 eV, or 7% of the shifts' mean size"}, "clean_face's_top_atoms'_binding_energies_in_r²SCAN_eV": ["Ru bonded to 6 Al and 4 Ru, 0.0 Å deep: 278.53", "Al bonded to 6 Ru and 4 Al, 0.0 Å deep: 71.71", "Al bonded to 8 Ru and 6 Al, 2.1 Å deep: 71.68", "Ru bonded to 8 Al and 6 Ru, 2.1 Å deep: 278.81"], "structure": {"about": "In Å, with z along the outward normal. The atoms with lines are numbered, and the rest of the species and the slab's nearest atoms follow.", "cell_ang": [[11.907, 0.0, 0.0], [-5.954, 8.42, 0.0], [0.0, 0.0, 21.0]], "atoms": ["W1 0.00 0.00 0.00", "Cl2 1.67 -1.73 0.26", "Cl3 0.00 0.00 2.36", "Ru4 -1.53 -2.00 -2.09", "Al5 0.00 0.01 -2.56", "Cl -1.70 -1.70 0.26", "Cl -1.67 1.73 0.26", "Cl 1.71 1.70 0.26", "Ru -1.53 2.03 -2.09", "Ru 1.53 -2.01 -2.09", "Ru 1.53 2.02 -2.09", "Ru -1.53 0.01 -4.39", "Ru 1.53 0.01 -4.39", "Al -3.07 0.01 -2.33", "Al -0.01 -4.09 -2.27", "Al -2.98 -4.20 -2.25", "Al -2.98 -2.10 -4.33", "Al 0.00 -2.09 -4.32", "Al 0.00 2.11 -4.32", "Ru -4.53 -2.12 -2.26", "Al 3.07 0.01 -2.33", "Ru -1.49 -4.18 -4.33"]}, "run_times": ["the ground state of a slab in VASP, in PBEsol and then RPBE and then r²SCAN (70 atoms): 7,141 s on 16 vCPUs (AMD EPYC).", "the ground state of a slab in VASP, in r²SCAN and then RPBE and then PBEsol (70 atoms): 3,670 s on 16 vCPUs (AMD EPYC).", "a core hole of a slab in VASP, in PBEsol and then RPBE and then r²SCAN, 5 runs (70 atoms): 2,248 to 6,363 s each on 16 vCPUs (AMD EPYC, Intel Xeon)."]}